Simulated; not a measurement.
{"material": "amorphous LaAlO₃", "defect": "interstitial F", "method": "These results are calculated by density functional theory, in the hybrid HSE06 unless a key names another functional. The film is modelled by 6 periodic cells, with no surface, which were chosen from 8 for a low energy and a wide gap. First the learned potential PET-MAD-S 1.6 quenched them from the melt at about 60 K/ps, with springs to keep hot anions from pairing. r²SCAN then aged each by keeping whichever of over 100 local disturbances lowered it, and r²SCAN+rVV10 relaxed it to zero stress. Plain r²SCAN then relaxed its atoms once more. Each site is a random hollow of a cell. The film only relaxes about the defect, and isn't melted or annealed with it, so an impurity that was there during growth may be bonded otherwise. The search can move the defect by a bond or more, and to another place at each charge. Our plane-wave PAW DFT code relaxed each charge at fixed volume and spin, first in r²SCAN (500 eV) from distorted starts and from the neighbouring charges' structures, and then in HSE06 (450 eV) from the best of those, at the k-point (¼, ¼, ¼), with Γ too for the band edges. Spin–orbit coupling and zero-point motion are left out. Charged cells have Kumagai and Oba's correction, and vertical levels that of Gake et al., both in our own code, with the film's dielectric constants from perturbation theory in r²SCAN, at Γ in one to three of its cells.", "known_error": "In our tests, mostly on vacancies, H and main-group guests in oxides and nitrides, a site's thermodynamic level in HSE06 moved by 0.05 eV in VASP at the same structures (root mean square), by 0.2 in a cell four times as large, and by 0.2 with 60% more starts, which moved a mean of six sites by 0.1. Most hardly moved, and a few by 1 eV or more. Those starts moved HSE06's vertical levels by 0.4 eV, and formation energies in both HSE06 and r²SCAN by 0.2, apart from two sites in Si₃N₄. Where we compared them, HSE06's gaps of such cells lay from about 1.5 eV under measured ones (SiO₂ and AlN) to about 1 over (Nb₂O₅), so whether a level near an edge is in a real film's gap isn't settled.", "check_against_measurements": "In HSE06, eleven vertical levels in amorphous oxides were 0.9 eV from measured absorption, photoemission and detrapping energies (root mean square), which misses our bar of 0.6, though an absorption also has the attraction that these leave out. The error in a change was 1.2 eV, against 2.1 for predicting none. HSE06's thermodynamic levels in two silicate glasses failed against redox potentials in melts: under 80% of pairs were in order, and changes were worse than predicting none. A melt compensates each charge and these cells don't, and the errors follow the defect's charge, by about 1 eV for each unit.", "definitions": "A level is the Fermi level at which two relaxed charges are equal in energy, whatever barrier lies between them. A vertical level keeps the atoms of its first charge, and has no attraction between electron and hole. Each method's edges are its own highest filled and lowest empty levels of the same cell with nothing added. They can be tail states, and they and the film's own traps can lie on the miscoordinated atoms that a fast quench leaves. U is the level at which a charge gains an electron less that at which it loses one. It is given only at sites where every carrier is on or beside the defect, so its mean needn't be the difference of the mean levels. A carrier counts as spread if under about half of it lies in a sphere of 15 atoms' volume. So small a cell can't hold a shallow, hydrogen-like state. A state with no unpaired electron is spin-restricted. Each method has its own state of each charge, which is the lowest that it found, except that one with a spread carrier has to be 0.7 eV lower to count, and one with a carrier trapped elsewhere 0.5 eV. Charges that weren't tried can be lower, as the film itself can trap further carriers. A bond is any contact within 0.45 Å of the covalent radii's sum that no third atom bridges at over 80°. Formation energies have the Fermi level at the method's own valence edge, and exchange atoms with F₂ molecules. They leave out what the glass itself gained, where undoing the defect shows a gain. An atom's spin or share is that in its Voronoi cell.", "charges_tried": ["0", "−1"], "site": "3 of 6", "place_angstrom": [11.04, 4.32, 10.78], "the_host_cells_atoms_by_number_of_bonds_in_r2scan": {"Al": {"4": 19, "5": 2}, "La": {"6": 5, "7": 14, "8": 1, "9": 1}, "O": {"3": 23, "4": 38, "5": 2}}, "structure_before_relaxing_made_from_the_r2scan_host": {"lattice_angstrom": [[11.332, 0.289, -0.009], [0.288, 11.696, -0.043], [-0.014, -0.048, 11.391]], "positions_angstrom": {"Al1": [4.22, 6.89, 7.41], "Al2": [6.36, 9.76, 7.39], "Al3": [9.14, 10.61, 2.64], "Al4": [6.61, 5.69, 11.42], "Al5": [6.02, 2.15, 4.17], "Al6": [5.39, 3.03, 1.18], "Al7": [9.27, 9.07, 5.25], "Al8": [6.73, 0.78, 8.24], "Al9": [10.69, 9.24, 0.41], "Al10": [2.46, 10.74, 2.76], "Al11": [7.41, 11.11, 5.25], "Al12": [1.83, 2.21, 9.28], "Al13": [9.64, 5.77, 4.71], "Al14": [2.27, 3.76, 0.57], "Al15": [2.52, 9.67, 0.08], "Al16": [8.37, 2.14, 6.21], "Al17": [7.69, 10.4, 10.29], "Al18": [0.33, 8.42, 3.4], "Al19": [1.83, 5.72, 2.81], "Al20": [10.42, 1.6, 8.35], "Al21": [4.08, 7.48, 1.73], "La22": [7.16, 7.53, 2.71], "La23": [0.74, 7.24, 6.71], "La24": [10.28, 5.28, 1.05], "La25": [4.07, 8.84, 4.82], "La26": [1.41, 10.44, 8.62], "La27": [11.18, 1.09, 0.65], "La28": [5.16, 8.24, 10.09], "La29": [1.58, 6.44, 10.12], "La30": [5.7, 11.02, 2.06], "La31": [7.32, 6.85, 6.57], "La32": [8.86, 7.44, 9.9], "La33": [4.57, 4.0, 8.62], "La34": [3.71, 0.55, 6.22], "La35": [1.33, 3.65, 6.16], "La36": [4.19, 0.34, 10.24], "La37": [10.05, 4.83, 7.87], "La38": [11.36, 0.13, 5.2], "La39": [4.44, 5.01, 4.81], "La40": [2.5, 2.06, 3.14], "La41": [8.19, 2.7, 10.36], "La42": [8.75, 2.63, 3.09], "O43": [0.9, 5.41, 8.15], "O44": [11.14, 5.66, 5.6], "O45": [5.4, 5.62, 7.05], "O46": [6.68, 6.4, 9.81], "O47": [0.99, 8.23, 8.74], "O48": [1.59, 5.32, 1.06], "O49": [2.4, 3.65, 10.2], "O50": [7.17, 2.9, 5.22], "O51": [5.68, 11.31, 8.11], "O52": [2.44, 10.52, 6.48], "O53": [1.12, 2.66, 1.25], "O54": [5.78, 10.42, 5.69], "O55": [2.11, 4.34, 3.9], "O56": [7.66, 9.73, 2.36], "O57": [4.38, 2.38, 4.61], "O58": [1.89, 9.23, 3.41], "O59": [7.91, 9.44, 6.34], "O60": [3.21, 10.84, 1.17], "O61": [9.77, 1.91, 5.15], "O62": [5.22, 8.37, 7.45], "O63": [3.37, 9.92, 9.95], "O64": [4.96, 8.77, 2.56], "O65": [3.75, 3.53, 1.46], "O66": [8.91, 7.47, 4.58], "O67": [0.89, 0.22, 2.89], "O68": [9.0, 2.55, 7.82], "O69": [10.5, 9.46, 2.22], "O70": [1.67, 1.52, 5.32], "O71": [3.71, 6.55, 9.04], "O72": [6.22, 3.98, 11.37], "O73": [3.38, 6.54, 3.02], "O74": [3.4, 4.09, 6.66], "O75": [10.83, 7.5, 11.33], "O76": [9.23, 0.47, 2.06], "O77": [9.17, 9.74, -0.37], "O78": [10.13, 1.41, 10.04], "O79": [1.7, 0.75, 10.23], "O80": [11.07, 11.86, 7.42], "O81": [11.04, 9.12, 5.07], "O82": [8.59, 5.1, 5.97], "O83": [5.89, 6.99, 4.61], "O84": [8.08, 6.33, 0.85], "O85": [9.42, 4.93, 10.08], "O86": [7.49, 0.6, 6.64], "O87": [9.46, 3.07, 0.93], "O88": [0.76, 9.86, 11.37], "O89": [0.43, 2.48, 8.23], "O90": [7.25, 9.23, 8.97], "O91": [6.58, 0.5, 3.95], "O92": [6.18, 2.37, 8.69], "O93": [3.1, 7.04, 6.08], "O94": [3.8, 11.29, 3.76], "O95": [7.56, 0.32, 9.71], "O96": [3.06, 8.03, 0.41], "O97": [5.42, 6.73, 0.87], "O98": [9.02, 10.65, 4.44], "O99": [5.25, 1.35, 0.69], "O100": [0.45, 6.73, 3.13], "O101": [9.46, 4.92, 3.2], "O102": [3.29, 1.79, 8.36], "O103": [9.52, 7.13, 7.76], "O104": [6.15, 10.3, -0.23], "O105": [6.32, 3.06, 2.68], "F106": [11.04, 4.32, 10.78]}}, "gap_in_hse06_ev": 5.32, "gap_in_r2scan_ev": 4.25, "levels": [{"charges": "0/−1", "above_valence_edge_in_hse06_ev": 1.31, "below_conduction_edge_in_hse06_ev": 4.02, "above_valence_edge_in_r2scan_ev": 0.66, "notes_on_hse06": ["Here the spin changes on the atoms beside the F, and hardly on the F itself."]}], "vertical_levels": [{"from_charge": "0", "to_charge": "−1", "above_valence_edge_in_hse06_ev": 3.12, "below_conduction_edge_in_hse06_ev": 2.2}], "states_in_hse06": [{"charge": "0", "unpaired_electrons": 1, "carriers": "on or beside the defect", "lowest_of_the_charges_tried_at_fermi_levels": "below 1.31 eV", "formation_energy_in_hse06_ev": -1.99, "formation_energy_in_r2scan_ev": -2.38, "bonds_of_the_added_F": "La at 2.43, La at 2.51, La at 2.51, La at 3.05 Å", "atoms_with_most_spin": [{"atom": "O85", "spin": 0.71, "from_the_added_atom_angstrom": 2.6, "bonds": "La at 2.49, La at 2.52, La at 2.60 Å"}, {"atom": "O46", "spin": 0.27, "from_the_added_atom_angstrom": 4.4, "bonds": "Al at 1.78, La at 2.38, La at 2.46 Å"}], "unpaired_electrons_tried_in_either_method": [1], "starts": {"HSE06": 1, "r²SCAN": 18}, "largest_force_ev_per_angstrom": 0.031, "relaxed_positions_of_atoms_that_moved_over_0.15_angstrom": {"La24": [10.38, 5.37, 1.23], "La41": [8.04, 2.56, 10.43], "O85": [8.33, 4.96, 9.72], "O99": [5.38, 1.35, 0.6], "F106": [10.86, 5.15, 10.26]}}, {"charge": "−1", "unpaired_electrons": 0, "lowest_of_the_charges_tried_at_fermi_levels": "above 1.31 eV", "formation_energy_in_hse06_ev": -0.68, "formation_energy_in_r2scan_ev": -1.71, "correction_included_in_hse06_ev": 0.06, "bonds_of_the_added_F": "La at 2.39, La at 2.40, La at 2.72 Å", "unpaired_electrons_tried_in_either_method": [0], "starts": {"HSE06": 1, "r²SCAN": 10}, "largest_force_ev_per_angstrom": 0.035, "relaxed_positions_of_atoms_that_moved_over_0.15_angstrom": {"La37": [10.08, 4.83, 8.02], "O43": [1.0, 5.43, 8.04], "O46": [6.58, 6.52, 9.89], "O49": [2.62, 3.54, 10.23], "O85": [8.81, 4.89, 9.89], "F106": [11.41, 4.82, 10.39]}}]}